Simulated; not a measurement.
{"formula": "BaMgCr2O8", "space_group": "P-3m1", "property": "large polarons", "method": {"name": "r²SCAN, by Fröhlich's model and Feynman's solution of it, from the band masses, the Born charges and the vibrations at Γ", "program": "dft", "known_error": "In our tests on six simple semiconductors and halides, the electrons' coupling lay within 20% of the value that follows from measurements in five (listed by Devreese, arXiv:cond-mat/0004497) and was half of it in CuCl (whose measured phonon we took from memory), and holes, edges of d or f bands and compounds of Pb, Bi or Po weren't tested."}, "notes": ["Masses are in electron masses, at the polar phonons' energy from each band edge, and α is the Fröhlich coupling. The model leaves out short-range forces, which can trap a carrier whatever its α.", "Here k is in the reciprocal vectors of the cell that is given.", "The remaining notes are on the crystal's structure and ground state.", "In a chromate or an alkali metal's vanadate, the gap in r²SCAN can be too wide, as four were by 15 to 23% in our tests."], "caution": "Some of these results are doubtful; see the notes after them.", "structure": {"cell": {"a": 5.441, "c": 7.231}, "sites": [["Ba", "1a", 0, 0, 0], ["Mg", "1b", 0, 0, 0.5], ["Cr", "2d", "1/3", "2/3", 0.2488], ["O", "2d", "1/3", "2/3", 0.0237], ["O", "6i", 0.1681, 0.8319, 0.3195]], "relaxed_in": "r²SCAN", "starting_structure": "a calculated one from the Alexandria database"}, "values": {"electron_frohlich_coupling": null, "electron_polaron_binding_meV": null, "electron_polaron_mass_m_e": null, "hole_frohlich_coupling": 7.04, "hole_polaron_binding_meV": null, "hole_polaron_mass_m_e": null, "mean_longitudinal_polar_phonon_meV": 39}, "ground_state": {"method": "r²SCAN", "program": "dft", "energy_above_hull_meV_per_atom": 5, "magnetic_order": "none"}, "notes_on_the_results": {"notes": ["ε∞ is 3.14 and ε₀ is 8.79, and 1/ε∞ − 1/ε₀, as a mean over directions, is 0.200. The longitudinal polar modes that screen most lie between 8 and 127 meV. One mean stands for them only roughly.", "Electrons, at Γ: the conductivity mass is 3.3, and α uses ⟨√m⟩² = 3.2, over 2 bands. Summed over the polar modes, α is 7.47, and with a mean phonon of 39 meV the length √(ħ/2mω) is 5.5 Å. The polaron is bound by 342 meV, and its mass is 74. The bands' mixing, which is left out, would make the polaron heavier. The polaron's binding and mass are unsure, since so strongly coupled a carrier may well trap itself and hop, which a large polaron's model doesn't describe. None of these numbers for the electrons counts as a value, since in r²SCAN another valley at a point near k = (0, 0.4, 0.26), or a flat stretch of the band, lies within 0.05 eV of their edge, and the model leaves that out.", "Holes, at Γ: the conductivity mass is 2.4, and α uses ⟨√m⟩² = 3.1. Summed over the polar modes, α is 7.04, and with a mean phonon of 40 meV the length √(ħ/2mω) is 5.6 Å. The polaron is bound by 323 meV, and its mass is 230. With the band's anisotropy, the coupling is taken to add to the polaron's mass as α = 9.68 would in a round band. By direction and band, the masses run from about 1.6 to 25 or more, so one mass stands for them only roughly. The polaron's binding and mass count as no value, since so strongly coupled a carrier may well trap itself and hop, which a large polaron's model doesn't describe.", "The lowest vibration at Γ, at 7 cm⁻¹, is too near zero to tell whether the crystal would distort."]}, "run_times": {"this_property": ["r²SCAN DFPT Γ-point phonons, permittivity and Born charges with their ground state (12 atoms, 100 k-points, further k-points of its own for the field's response): 36 s on 16 vCPUs (Intel Xeon).", "r²SCAN single point with band energies, 4 runs (12 atoms, 72 k-points): from 15 s (bands at 12 k-points) to 30 s (bands at 56 k-points) on 4 vCPUs (Intel Xeon), summing to 83 s.", "Together these used 15 vCPU-minutes."]}}